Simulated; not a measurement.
{"formula": "Rb2PbCeS4", "space_group": "P2/m", "property": "Bader charges", "method": {"name": "r²SCAN+rVV10, with Bader's analysis of the density", "program": "our DFT code", "known_error": "In our tests on over 100 crystals, our DFT code's and VASP's mean charges of an element differed by 0.01 e in the median, and by about 0.3 e at most, in perchlorates, where our DFT code's match a calculation with all the electrons."}, "notes": ["A Bader charge is not an oxidation state: in a salt it's usually smaller, and in an alloy it also counts how the atoms share the space.", "Our own script averages the atoms' charges, and gives any maximum of the density on a bond between two like atoms of a non-metal or metalloid to those atoms.", "The values leave out spin–orbit coupling.", "The remaining notes are on the crystal's structure and ground state.", "r²SCAN leaves the 4f electron of trivalent Ce at the Fermi level, which can make an insulator a metal. A partly filled 4f shell has several states in r²SCAN, and a calculation can end in one that is up to 0.1 eV per atom above the lowest.", "Without spin–orbit coupling, the gap in r²SCAN+rVV10 of a compound of Pb, Bi or Po can be far wider than the real one, as it is in PbTe and Bi₂Te₃.", "With spin–orbit coupling a gap in r²SCAN+rVV10 is usually too narrow, so it needn't be nearer the real one than the gap without."], "caution": "The crystal's structure or ground state is in some doubt; see the notes after the results.", "values": {"mean_charges_e": {"Rb": 0.8, "Pb": 1.06, "Ce": 1.97, "S": -1.16}, "mean_basin_volumes_Å3": {"Rb": 28.2, "Pb": 25.0, "Ce": 19.1, "S": 33.0}}, "structure": {"cell": {"a": 7.334, "b": 4.205, "c": 7.897, "beta": 107.48}, "sites": [["Rb", "1a", 0, 0, 0], ["Rb", "1e", 0.5, 0.5, 0], ["Pb", "1f", 0, 0.5, 0.5], ["Ce", "1g", 0.5, 0, 0.5], ["S", "2m", 0.2592, 0, 0.6999], ["S", "2n", 0.2855, 0.5, 0.3042]], "relaxed_in": "r²SCAN+rVV10", "starting_structure": "a calculated one from the Alexandria database"}, "ground_state": {"method": "r²SCAN+rVV10", "program": "our DFT code", "energy_above_hull_meV_per_atom": 1, "magnetic_order": "none"}, "notes_on_the_results": {"notes": ["The remaining notes are on the crystal's structure and ground state.", "Its Ce comes out tetravalent, with no moment, which is doubtful in a compound without N, O, F or Cl: in our tests Ce was trivalent in all 30 such compounds that had a gap and a measured structure, though most of their formulas ask for that. So the real crystal, if it exists, may have moments on Ce, and then a narrower gap or none, whatever the method's usual error."]}, "run_times": {"this_property": ["Our DFT code, r²SCAN+rVV10 single point with Bader charges (8 atoms, 168 k-points): 1.9 min on 4 vCPUs (Intel Xeon)."]}}